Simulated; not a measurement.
{"formula": "SrAs2P", "space_group": "C2/m", "property": "Bader charges", "method": {"name": "r²SCAN, with Bader's analysis of the density", "program": "our DFT code", "known_error": "In our tests on over 100 crystals, our DFT code's and VASP's mean charges of an element differed by 0.01 e in the median, and by about 0.3 e at most, in perchlorates, where our DFT code's match a calculation with all the electrons."}, "notes": ["A Bader charge is not an oxidation state: in a salt it's usually smaller, and in an alloy it also counts how the atoms share the space.", "Our own script averages the atoms' charges, and gives any maximum of the density on a bond between two like atoms of a non-metal or metalloid to those atoms.", "Electrons between the atoms, as in an electride, count as an atom's unless the density has a maximum there."], "caution": "The crystal's structure or ground state is in some doubt; see the notes after the results.", "structure": {"cell": {"a": 9.518, "b": 7.603, "c": 5.879, "beta": 113.1}, "sites": [["Sr", "4i", 0.1691, 0, 0.3478], ["As", "8j", 0.1322, 0.2407, 0.8085], ["P", "4i", 0.5028, 0, 0.8101]], "relaxed_in": "r²SCAN", "starting_structure": "a calculated one, made by putting other elements into a structure from the Materials Project or the Crystallography Open Database and relaxing it with the learned potential PET-OMat"}, "values": {"mean_charges_e": {"Sr": 1.45, "As": -0.58, "P": -0.29}, "mean_basin_volumes_Å3": {"Sr": 19.6, "As": 28.1, "P": 22.1}}, "ground_state": {"method": "r²SCAN", "program": "our DFT code", "energy_above_hull_meV_per_atom": 11, "magnetic_order": "none"}, "notes_on_the_results": {"notes": ["The remaining notes are on the crystal's structure and ground state.", "The ground state's bands, in r²SCAN, touch or overlap only slightly, and that functional can close a real gap."]}, "run_times": {"this_property": ["Our DFT code, r²SCAN single point with Bader charges (8 atoms, 196 k-points): 19 s on 4 vCPUs (AMD EPYC)."]}}